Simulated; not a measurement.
{"formula": "BaSr2CrF8", "space_group": "P-1", "property": "magnetocrystalline anisotropy and orbital moments", "method": {"name": "r²SCAN with spin–orbit coupling, in the projected form, by second variation", "program": "dft", "known_error": "Our tests hardly cover such a crystal, and so don't give its error. r²SCAN has no unique form for spins that can tilt. On 60 random magnets with small cells, in the DFT code but with older PAW data and coarser k-meshes, the spin–orbit part in its multicollinear form, which we trust less, differed from the projected form's by a median of 21%, and had the other sign for 6. In the projected form, second variation came within 10% of self-consistent runs for 56 of the 58 of those that had both."}, "notes": ["These values belong to the calculated collinear order, which may well not be the real one, and another order would have others.", "The anisotropy field is 2K/M, the magnetic hardness is √(K/μ₀M²), and the bound on the energy product is for a coercivity as large as that field.", "None of the insulators with first-row d³ or high-spin d⁵ ions that we set against measurement had a measured anisotropy over 0.3 meV per magnetic atom. Where the calculated one was larger, PBE and r²SCAN have differed by as much as a factor of two or three.", "The anisotropy is for 0 K, and includes the dipolar energy. We haven't tested the orbital moments against measurements.", "The remaining notes are on the crystal's structure and ground state.", "In our tests on five chlorides and bromides, the gap in r²SCAN with a U was up to 1.5 eV too narrow. We have tested no fluoride, whose gap may be several eV too narrow.", "r²SCAN+U can choose the wrong magnetic order, or give one to a crystal that really has none."], "caution": "Some of these results are doubtful; see the notes after them.", "structure": {"cell": {"a": 4.206, "b": 5.791, "c": 8.183, "alpha": 84.85, "beta": 88.72, "gamma": 84.75}, "sites": [["Ba", "1a", 0, 0, 0], ["Sr", "2i", 0.4934, 0.4789, 0.2617], ["Cr", "1b", 0, 0, 0.5], ["F", "2i", 0.0323, 0.3171, 0.7547], ["F", "2i", 0.0517, 0.1885, 0.2885], ["F", "2i", 0.3889, 0.7734, 0.478], ["F", "2i", 0.4842, 0.2676, 0.0128]], "relaxed_in": "r²SCAN+U (U = 1 eV on Cr)", "starting_structure": "a calculated one from the Alexandria database"}, "values": {"anisotropy_constant_MJ_per_m3": 0.32, "anisotropy_energy_meV_per_magnetic_atom": 0.4, "easy_axis": "[1 0.75 0.38]", "hard_axis": "[−0.12 1 −0.91]", "direction_is_clear_of_the_known_error": null, "anisotropy_field_T": 3.4, "magnetic_hardness_parameter": 2.7, "bound_on_the_energy_product_kJ_per_m3": 11, "spin_magnetisation_T": 0.24, "orbital_moments_μB": {"spins along [1 0.75 0.38]": {"Cr": -0.033}, "spins along [1 −0.44 −0.24]": {"Cr": -0.011}}}, "ground_state": {"method": "r²SCAN+U", "program": "dft", "energy_above_hull_meV_per_atom": 80, "magnetic_order": "ferromagnetic", "kind_of_order_is_decided_in_this_method": false}, "notes_on_the_results": {"notes": ["These values may be far off, even in sign, since it is an insulator whose Cr has 4 of one spin's d orbitals, and none of the other's, over 80% full.", "Spin–orbit coupling is added to the collinear state by second variation. In r²SCAN the spin moments within atomic spheres are Cr 3.07 μB. This calculation leaves out the U, so its moments and gap differ from the ground state's. Without spin–orbit coupling, and on a rough k-mesh, the gap is about 2.7 eV.", "The easiest direction comes out as [1 0.75 0.38]. Spins along [1 −0.44 −0.24] cost 0.398 meV per magnetic atom more, and along [−0.12 1 −0.91], the hardest, 0.432. The barrier between the first two is K = 0.323 MJ/m³.", "In meV per magnetic atom, the energy along [1 −0.44 −0.24] less that along [1 0.75 0.38] is made of +0.41 from spin–orbit coupling in second variation and −0.01 from the dipolar fields between the atoms (without a sample's shape). Half the change in each element's spin–orbit energy is Ba +0.00, Sr +0.00, Cr +0.41, F −0.01. That splits what two elements cause together equally between them, and would add up to the first part if second order were exact.", "Orbital moments are means over a site's atoms, projected on orthogonalised (Löwdin) atomic orbitals, in second variation, and positive where parallel to the atom's spin.", "The dipolar part is summed over the spin density of the run without spin–orbit coupling. It leaves out each atom's field on itself, taking an atom to be all the points that lie nearest to it. With touching spheres as the atoms, it would be +0.03 meV per magnetic atom, in place of −0.01.", "In its projected form, r²SCAN sees the spin density only along the direction that is being tested, so a tilt of the spins away from that direction has no exchange field.", "The finest k-mesh has 384 points, with a smearing of 0.05 eV. The directions are compared by their free energies at that smearing. The PAW data and the cutoff, of 627 eV, are the defaults of the DFT code.", "The remaining notes are on the crystal's structure and ground state.", "The lowest calculated mixture of competing phases rests on the fitted energy of Cr, with which that metal's compounds are usually off by 0.1 eV for each of its atoms, and seldom by over 0.3. Alloys and other metal-rich compounds of Cr are left out in r²SCAN+U, and one of them might lower the mixture.", "The magnetic order is undecided, since the lowest states are too close to rank with confidence."]}, "run_times": {"this_property": ["r²SCAN single point (12 atoms, 48 k-points, spin-polarised): 22 s on 4 vCPUs (Intel Xeon).", "NumPy and SciPy, dipolar sum over the spin density: 7 s on 4 vCPUs (Intel Xeon).", "r²SCAN single point with force-theorem magnetic anisotropy, continued from the converged state, 2 runs (12 atoms, 48 k-points, spin-polarised): 55 s and 3.1 min (384-point k-mesh for the non-self-consistent bands) on 4 vCPUs (Intel Xeon).", "Together these used 18 vCPU-minutes."]}}